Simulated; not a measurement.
{"material": "Zr on BAs(001)", "family": "semiconductors under one contact", "design": {"semiconductor": "BAs", "face": "(001)", "contact": "Zr"}, "name": "Zr on BAs(001)", "semiconductor": "BAs", "semiconductor_face": "(001)", "contact": "Zr", "contact_structure": "hcp", "contact_space_group": "P6_3/mmc", "spin": "none, so any magnetic order is left out", "terminating_element": null, "segregated_element": null, "method": "Periodic cells of alternating semiconductor and contact, each with two interfaces and its own orientation of the contact, which takes the strain. The learned potential PET-MAD chose each cell's endings and arrangement. Our DFT code then relaxed all but the semiconductor's middle in r²SCAN (PAW, 480 eV). A barrier joins r²SCAN's Fermi level to the bulk's HSE06 band edges through the electrostatic potential in that middle, with spin–orbit coupling in the valence edge. It and the interface energy are means of the cell's two interfaces. The interface energy is against the bulk semiconductor and the strained contact, whose strain energy is the learned potential's, at the chemical potentials given, which are in the middle of any range that is left free, and against the pure element for any added atoms. That with no reservoir has each cell at the potentials that favour it least, of those that the two crystals allow. A relaxation has settled once its forces are under 0.12 eV/Å and the next step promises under 0.03 eV, or once they are under 0.35 eV/Å and two steps have gained under 0.03 eV.", "check_against_measurements": {"summary": "The calculated electron barriers were compared with 84 published values, for cleanly laid metals and a few silicides on 16 semiconductors, and their difference between two semiconductors under one contact was 0.42 eV off (root mean square), or 0.38 eV without two partly finished cases. Diamond, SiC, GaN and ZnO were then set aside, as their barriers had been 0.6 to 1.2 eV off in separate checks of changing the contact, and on the other eleven it was 0.30 eV off, against 0.58 eV for predicting none, with barriers that were 0.16 eV too low on average, and nearly 0.4 eV on ZnS, ZnTe and CdTe. The difference between two contacts on one III–V crystal was worse than predicting none, and so was that between two nitrides or other such compounds on Si or Ge. On Ge, counting a later comparison, six of the seven contacts that were calculated under 0.35 eV measure 0.49 to 0.60. The ordered alloys, InAs, GaSb, AlSb, AlP, BP, BAs, BeTe, CdSe, the polar faces of CdS, compound contacts on any of these but Si and Ge, hole barriers, interface energies and the effect of changing the face are unchecked.", "properties": {"electron barrier": {"bar": "missed, with an error in a change of 0.42 eV, against a bar of 0.40 and 1.50 for predicting no change, once two partly finished cases are counted", "least_change_taken_as_resolved": "0.45 eV"}}, "failed": {"a barrier's change between two contacts on one III–V crystal": "an error in a change of 0.22 eV, against a bar of 0.40 and 0.17 for predicting no change", "a barrier's change between two nitrides or other such compounds on Si or Ge": "an error in a change of 0.36 eV, against a bar of 0.40 and 0.26 for predicting no change"}}, "notes": ["arsenic's chemical potential is against its layers as r²SCAN relaxed them, which lie much further apart than in grey arsenic", "every interface is clean and at 0 K; the search lets the outer 3 to 4 Å of each crystal mix, which for a reactive metal can take up most or all of the contact, as that may be only 11 Å thick", "the search is short and can miss the lowest arrangement, and the barriers have no image lowering or band bending", "the k-mesh is shifted to leave out the zone's centre, so states at a band's very edge aren't sampled; a negative barrier means that the Fermi level lies in the band, and its size is rough", "VASP supplied the band edges' small steps from the k-mesh to the true extrema, and the spin–orbit shift"], "caution": "Some of these results are doubtful; see the notes after them.", "electron_barrier_eV": 1.03, "hole_barrier_eV": 0.73, "hse06_band_gap_eV": 1.76, "interface_energy_J_per_m2": -0.81, "interface_energy_with_no_reservoir_J_per_m2": -0.73, "values_are": "means over the cells", "cells_without_a_result": 0, "barrier_standard_error_eV": 0.3, "barrier_standard_error_is": "from the difference between a cell's two interfaces", "chemical_potentials_against_the_elements_eV": {"B": -0.1, "As": -0.1, "Zr": 0.0}, "cells": [{"contact_face": "(10-10)", "contact_strains_percent": [4.3, -1.5], "area_angstrom2": 68.7, "formula": "As54B47Zr42", "electron_barrier_eV": 1.03, "hole_barrier_eV": 0.73, "interface_energy_J_per_m2": -0.81, "rough_electron_barriers_at_the_semiconductors_upper_and_lower_faces_from_the_field_in_its_middle_eV": [0.73, 1.33], "depth_of_the_deepest_atom_whose_bonding_differs_from_the_bulks_angstrom": 3.5, "k_mesh": [4, 4, 1], "largest_force_eV_per_angstrom": 0.087, "relaxation_settled": true, "thickest_mixed_layer_angstrom": 1.5, "contact_atoms": 42, "contact_atoms_over_3.6_angstrom_from_the_semiconductors": 22, "structure_from_the_learned_potential": {"lattice_angstrom": [[6.769, 0.0, 0.0], [0.0, 10.154, 0.0], [0.025, -0.014, 34.587]], "species": ["Zr", "Zr", "Zr", "Zr", "Zr", "Zr", "Zr", "Zr", "Zr", "Zr", "Zr", "Zr", "As", "As", "As", "As", "As", "As", "B", "B", "B", "B", "B", "As", "As", "As", "As", "As", "As", "B", "B", "B", "B", "B", "B", "As", "As", "As", "As", "As", "As", "B", "B", "B", "B", "B", "B", "As", "As", "As", "As", "As", "As", "B", "B", "B", "B", "B", "B", "As", "As", "As", "As", "As", "As", "B", "B", "B", "B", "B", "B", "As", "As", "As", "As", "As", "As", "B", "B", "B", "B", "B", "B", "As", "As", "As", "As", "As", "As", "B", "B", "B", "B", "B", "B", "As", "As", "As", "As", "As", "As", "B", "B", "B", "B", "B", "B", "As", "As", "As", "As", "Zr", "Zr", "Zr", "Zr", "Zr", "Zr", "As", "As", "Zr", "Zr", "Zr", "Zr", "Zr", "Zr", "Zr", "Zr", "Zr", "Zr", "Zr", "Zr", "Zr", "Zr", "Zr", "Zr", "Zr", "Zr", "Zr", "Zr", "Zr", "Zr", "Zr", "Zr"], "cartesian_positions_angstrom": [[5.08, 4.298, -12.986], [5.089, 9.242, -12.98], [1.696, 4.272, -12.754], [1.706, 9.268, -12.75], [3.382, 1.692, -12.044], [0.006, 1.693, -12.043], [3.453, 6.766, -11.297], [6.717, 6.767, -11.295], [5.076, 3.767, -10.202], [5.074, 9.774, -10.192], [1.694, 3.494, -9.678], [1.692, 10.046, -9.678], [6.611, 1.696, -9.196], [3.542, 1.694, -9.196], [6.752, 8.169, -8.877], [3.399, 8.168, -8.877], [6.754, 5.366, -8.873], [3.403, 5.366, -8.873], [5.077, 1.693, -7.806], [5.078, 5.118, -7.682], [5.076, 8.421, -7.685], [1.691, 8.38, -7.67], [1.694, 5.157, -7.666], [1.694, 0.028, -6.688], [1.694, 3.356, -6.686], [5.078, 3.38, -6.584], [5.077, 10.159, -6.585], [1.692, 6.771, -6.456], [5.077, 6.77, -6.445], [3.37, 0.006, -5.424], [3.37, 3.384, -5.426], [3.384, 6.77, -5.308], [0.016, 0.005, -5.424], [0.016, 3.381, -5.425], [0.001, 6.77, -5.307], [3.375, 1.696, -4.21], [3.383, 5.055, -4.177], [3.383, 8.486, -4.178], [0.01, 1.694, -4.209], [0.003, 5.054, -4.177], [0.003, 8.486, -4.178], [5.077, 8.461, -2.992], [5.077, 1.692, -2.992], [5.077, 5.077, -2.992], [1.692, 8.461, -2.992], [1.692, 1.692, -2.992], [1.692, 5.077, -2.992], [5.077, 0.0, -1.795], [5.077, 3.384, -1.795], [5.077, 6.769, -1.795], [1.692, 0.0, -1.795], [1.692, 3.384, -1.795], [1.692, 6.769, -1.795], [0.0, 6.769, -0.598], [0.0, 0.0, -0.598], [0.0, 3.384, -0.598], [3.384, 6.769, -0.598], [3.384, 0.0, -0.598], [3.384, 3.384, -0.598], [0.0, 8.461, 0.598], [0.0, 1.692, 0.598], [0.0, 5.077, 0.598], [3.384, 8.461, 0.598], [3.384, 1.692, 0.598], [3.384, 5.077, 0.598], [1.692, 5.077, 1.795], [1.692, 8.461, 1.795], [1.692, 1.692, 1.795], [5.077, 5.077, 1.795], [5.077, 8.461, 1.795], [5.077, 1.692, 1.795], [1.692, 6.769, 2.992], [1.692, 0.0, 2.992], [1.692, 3.384, 2.992], [5.077, 6.769, 2.992], [5.077, 0.0, 2.992], [5.077, 3.384, 2.992], [3.384, 3.378, 4.186], [3.384, 6.768, 4.185], [3.384, 0.004, 4.185], [-0.001, 3.378, 4.186], [-0.0, 6.768, 4.185], [-0.001, 0.004, 4.185], [3.384, 5.066, 5.372], [3.384, 8.47, 5.37], [3.384, 1.691, 5.398], [0.0, 5.066, 5.372], [-0.001, 8.47, 5.37], [-0.0, 1.691, 5.398], [5.075, 8.449, 6.556], [1.691, 8.449, 6.556], [1.692, 5.085, 6.558], [5.076, 5.085, 6.558], [1.691, 1.69, 6.608], [5.076, 1.69, 6.608], [1.692, 6.768, 7.722], [5.076, 6.768, 7.723], [1.694, 10.137, 7.788], [5.078, 10.138, 7.788], [5.08, 3.397, 7.791], [1.695, 3.397, 7.792], [6.768, 6.769, 8.88], [3.383, 6.769, 8.88], [3.384, 10.09, 8.998], [6.769, 10.09, 8.998], [3.386, 3.438, 9.002], [0.002, 3.438, 9.002], [6.765, 5.218, 10.234], [3.383, 5.218, 10.234], [6.764, 8.318, 10.239], [3.382, 8.318, 10.24], [1.688, 0.148, 10.704], [5.072, 0.148, 10.703], [5.074, 3.239, 10.71], [1.689, 3.239, 10.71], [5.071, 6.762, 11.717], [1.686, 6.762, 11.701], [3.382, 1.692, 12.183], [6.761, 1.692, 12.183], [3.391, 9.169, 13.241], [-0.004, 9.169, 13.242], [3.39, 4.364, 13.247], [6.764, 4.363, 13.248], [5.07, 1.686, 14.285], [1.687, 1.686, 14.27], [5.076, 6.768, 14.643], [1.692, 6.768, 14.617], [1.712, 4.231, 16.135], [1.715, 9.298, 16.136], [5.095, 4.233, 16.191], [5.099, 9.296, 16.191], [0.047, 6.762, 17.324], [0.026, 1.686, 17.048], [3.366, 6.764, 17.325], [3.373, 1.687, 17.051], [0.066, 4.222, 18.996], [0.069, 9.292, 18.999], [3.384, 4.224, 18.996], [3.387, 9.293, 19.0], [5.106, 6.76, 20.096], [5.102, 1.682, 19.743], [1.723, 6.758, 20.263], [1.717, 1.683, 19.848]]}, "structure_relaxed_in_r2scan": {"lattice_angstrom": [[6.769, 0.0, 0.0], [0.0, 10.154, 0.0], [0.018, -0.007, 34.625]], "species": ["Zr", "Zr", "Zr", "Zr", "Zr", "Zr", "Zr", "Zr", "Zr", "Zr", "Zr", "Zr", "As", "As", "As", "As", "As", "As", "B", "B", "B", "B", "B", "As", "As", "As", "As", "As", "As", "B", "B", "B", "B", "B", "B", "As", "As", "As", "As", "As", "As", "B", "B", "B", "B", "B", "B", "As", "As", "As", "As", "As", "As", "B", "B", "B", "B", "B", "B", "As", "As", "As", "As", "As", "As", "B", "B", "B", "B", "B", "B", "As", "As", "As", "As", "As", "As", "B", "B", "B", "B", "B", "B", "As", "As", "As", "As", "As", "As", "B", "B", "B", "B", "B", "B", "As", "As", "As", "As", "As", "As", "B", "B", "B", "B", "B", "B", "As", "As", "As", "As", "Zr", "Zr", "Zr", "Zr", "Zr", "Zr", "As", "As", "Zr", "Zr", "Zr", "Zr", "Zr", "Zr", "Zr", "Zr", "Zr", "Zr", "Zr", "Zr", "Zr", "Zr", "Zr", "Zr", "Zr", "Zr", "Zr", "Zr", "Zr", "Zr", "Zr", "Zr"], "cartesian_positions_angstrom": [[5.08, 4.261, -13.03], [5.081, 9.282, -13.03], [1.695, 4.264, -12.758], [1.697, 9.277, -12.758], [3.404, 1.693, -12.078], [-0.016, 1.693, -12.078], [3.481, 6.768, -11.331], [6.677, 6.769, -11.331], [5.077, 3.722, -10.209], [5.076, 9.818, -10.209], [1.692, 3.506, -9.696], [1.692, 10.034, -9.696], [6.64, 1.693, -9.191], [3.514, 1.693, -9.191], [6.738, 8.165, -8.904], [3.416, 8.165, -8.904], [6.738, 5.375, -8.903], [3.416, 5.375, -8.903], [5.077, 1.693, -7.821], [5.077, 5.134, -7.669], [5.077, 8.405, -7.67], [1.692, 8.38, -7.696], [1.693, 5.159, -7.696], [1.692, 0.03, -6.703], [1.693, 3.356, -6.703], [5.077, 3.383, -6.579], [5.077, 10.157, -6.58], [1.692, 6.77, -6.489], [5.077, 6.77, -6.441], [3.358, 0.001, -5.429], [3.358, 3.384, -5.428], [3.376, 6.77, -5.31], [0.027, 0.001, -5.429], [0.028, 3.384, -5.428], [0.009, 6.77, -5.31], [3.372, 1.692, -4.214], [3.379, 5.055, -4.18], [3.379, 8.484, -4.18], [0.012, 1.692, -4.214], [0.006, 5.055, -4.18], [0.006, 8.484, -4.18], [5.077, 8.461, -2.992], [5.077, 1.692, -2.992], [5.077, 5.077, -2.992], [1.692, 8.461, -2.992], [1.692, 1.692, -2.992], [1.692, 5.077, -2.992], [5.077, 0.0, -1.795], [5.077, 3.384, -1.795], [5.077, 6.769, -1.795], [1.692, 0.0, -1.795], [1.692, 3.384, -1.795], [1.692, 6.769, -1.795], [0.0, 6.769, -0.598], [0.0, 0.0, -0.598], [0.0, 3.384, -0.598], [3.384, 6.769, -0.598], [3.384, 0.0, -0.598], [3.384, 3.384, -0.598], [0.0, 8.461, 0.598], [0.0, 1.692, 0.598], [0.0, 5.077, 0.598], [3.384, 8.461, 0.598], [3.384, 1.692, 0.598], [3.384, 5.077, 0.598], [1.692, 5.077, 1.795], [1.692, 8.461, 1.795], [1.692, 1.692, 1.795], [5.077, 5.077, 1.795], [5.077, 8.461, 1.795], [5.077, 1.692, 1.795], [1.692, 6.769, 2.992], [1.692, 0.0, 2.992], [1.692, 3.384, 2.992], [5.077, 6.769, 2.992], [5.077, 0.0, 2.992], [5.077, 3.384, 2.992], [3.385, 3.384, 4.187], [3.385, 6.769, 4.191], [3.385, 0.0, 4.187], [0.0, 3.384, 4.187], [0.0, 6.769, 4.191], [0.0, 0.0, 4.187], [3.385, 5.07, 5.384], [3.385, 8.467, 5.383], [3.385, 1.692, 5.384], [0.0, 5.07, 5.384], [0.0, 8.467, 5.383], [0.0, 1.692, 5.384], [5.077, 8.459, 6.576], [1.692, 8.459, 6.575], [1.692, 5.079, 6.576], [5.077, 5.079, 6.576], [1.692, 1.692, 6.583], [5.077, 1.692, 6.583], [1.692, 6.769, 7.754], [5.077, 6.769, 7.754], [1.692, 10.158, 7.783], [5.077, 10.158, 7.784], [5.077, 3.379, 7.785], [1.692, 3.38, 7.784], [6.769, 6.769, 8.938], [3.385, 6.769, 8.938], [3.384, 10.235, 8.977], [6.77, 10.235, 8.978], [3.384, 3.3, 8.979], [0.001, 3.301, 8.979], [6.767, 5.209, 10.294], [3.387, 5.209, 10.294], [6.768, 8.328, 10.296], [3.386, 8.327, 10.296], [1.693, 0.14, 10.726], [5.078, 0.141, 10.729], [5.078, 3.242, 10.732], [1.693, 3.243, 10.73], [5.077, 6.768, 11.712], [1.692, 6.767, 11.699], [3.385, 1.69, 12.234], [6.77, 1.69, 12.234], [3.39, 9.176, 13.28], [0.004, 9.176, 13.281], [3.39, 4.356, 13.285], [6.773, 4.355, 13.285], [5.078, 1.688, 14.317], [1.693, 1.688, 14.315], [5.084, 6.765, 14.628], [1.699, 6.766, 14.614], [1.715, 4.221, 16.186], [1.716, 9.31, 16.186], [5.1, 4.209, 16.216], [5.101, 9.321, 16.217], [0.033, 6.765, 17.341], [0.04, 1.688, 17.091], [3.396, 6.765, 17.34], [3.38, 1.688, 17.091], [0.05, 4.218, 18.987], [0.051, 9.311, 18.988], [3.376, 4.218, 18.988], [3.377, 9.311, 18.988], [5.098, 6.764, 20.068], [5.095, 1.688, 19.759], [1.714, 6.764, 20.224], [1.71, 1.687, 19.9]]}}], "notes_on_the_results": {"notes": ["in cell 1 the two interfaces together are rich in the semiconductor's anions, as the search could choose among a face's endings and add atoms; a real contact with fewer to draw on could have another barrier", "in its cell the two crystals have mixed, so the interface isn't abrupt: the barrier there is that of the mixed layer found, and not of the contact's own crystal and face, and the interface energy includes the heat of that reaction, as far as this thin cell and short search let it go", "the search could add or remove atoms at the chemical potentials given, as if from a reservoir, and the interface energy includes what that gained; had the two crystals been their only source, with pure elements left over, the same cells would give −0.73 J/m², or less if those elements reacted in turn"]}, "run_times": ["structure search with the learned potential PET-MAD (143 atoms): 712 s on 16 vCPUs (AMD EPYC).", "r²SCAN relaxation in our DFT code (143 atoms): 143 s on 16 vCPUs (AMD EPYC).", "r²SCAN single point in our DFT code (143 atoms): 1,053 s on 16 vCPUs (AMD EPYC)."]}